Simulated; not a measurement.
{"formula": "CrCoSi", "space_group": "Pnma", "property": "vacancy", "of": {"defect": "Si vacancy", "charge": 0}, "method": {"name": "r²SCAN supercell, relaxed in a fixed cell", "program": "dft", "known_error": "In 25 pure metals the vacancy's energy was 0.3 eV from the measured one on average and up to 1.1 eV off, and five vacancies other than O's in compounds with a gap were 0.2 to 1.1 eV too low; no alloy or metallic compound was checked, and of magnetic compounds only two oxides, whose O vacancies were 0.3 and 0.9 eV too high."}, "notes": ["It is in an antiferromagnetic supercell of 96 atoms that repeats every 11.5 Å.", "In the compound the chemical potential of Si is at most its element's, and wherever it is lower, the vacancy costs less by as much.", "Only the neutral defect was calculated, though in a crystal with a gap a charged one may cost less.", "The remaining notes are on the crystal's structure and ground state.", "In an intermetallic compound, boride, carbide or silicide of a transition metal, the gap in r²SCAN can be too wide as well as too narrow.", "r²SCAN can choose the wrong magnetic order, or give one to a crystal that really has none."], "values": {"formation_energy_with_its_atom_put_in_its_element_eV": 4.03, "the_same_with_no_atom_moved_eV": 4.4, "element_as": "Si (space group Fd-3m)", "change_of_net_moment_muB": 1.9}, "structure": {"cell": {"a": 5.824, "b": 3.672, "c": 6.71}, "sites": [["Cr", "4c", 0.0205, 0.25, 0.1838], ["Co", "4c", 0.1485, 0.25, 0.5598], ["Si", "4c", 0.2715, 0.25, 0.877]], "relaxed_in": "r²SCAN", "starting_structure": "a calculated one from the Materials Project"}, "ground_state": {"method": "r²SCAN", "program": "dft", "energy_above_hull_meV_per_atom": 0, "magnetic_order": "antiferromagnetic"}, "notes_on_the_results": {"notes": ["Relaxing moves the nearest atoms: 4 Co by 0.04 to 0.26 Å inwards; 5 Cr by between 0.09 Å inwards and 0.01 Å outwards.", "The crystal's gap in r²SCAN is 0.36 eV, and the vacancy leaves 2.0 empty states about 0.1 eV above the valence band. Its filled levels lie in the valence band or near it, so any electrons that it frees lie that low, which doesn't rule out a deep donor.", "A learned potential (PET-OMat) gave DFT its first guess, and found no other low minimum by pushing the atoms around this vacancy. The potential also relaxed nearby atoms of other elements into the empty site. Only its lowest result was a further starting structure for DFT, with one Co moved in from 2.2 Å away. That gave no clearly lower form. Also relaxed: the same site from a starting structure with another element's atom in the empty site, 0.51 eV higher (its largest move is Co's 1.96 Å and its shortest new contact is Co–Co at 2.38 Å)."]}, "run_times": {"this_property": ["The learned potential PET-OMat, relaxations of a supercell with a vacancy (95 atoms, 1 defect position): 32 s on 16 vCPUs (AMD EPYC).", "r²SCAN relaxation in a fixed cell, 2 runs (2×2×2 k-mesh, spin-polarised): 76 s (96 atoms, 5 steps) and 1.8 min (95 atoms, 6 steps) on 16 vCPUs (AMD EPYC).", "r²SCAN single point, 4 runs (spin-polarised): from 11 s (12 atoms, 360 k-points) to 4.7 min (95 atoms, 45 k-points) on 16 vCPUs (AMD EPYC), summing to 7.0 min.", "r²SCAN single point (12 atoms, 64 k-points, spin-polarised): 19 s on 4 vCPUs (AMD EPYC).", "r²SCAN relaxation in a fixed cell (95 atoms, 2×2×2 k-mesh, spin-polarised, 7 steps): 3.9 min on 16 vCPUs (Intel Xeon).", "r²SCAN single point, 2 runs (95 atoms, 2×2×2 k-mesh, spin-polarised): 25 to 29 min each on 4 vCPUs (Intel Xeon).", "Together these used 7.5 vCPU-hours.", "Its runs, timed or not, include those on the perfect crystal, but not any shared ones behind its element's energy.", "Besides those, the learned potential PET-OMat, relaxations with an atom of another element moved into the empty site: 17 min on 16 vCPUs (AMD EPYC), for 64 vacancies at once."]}}